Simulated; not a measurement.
{"material": "amorphous SiO₂/largely crystalline HfO₂ with an oxide layer of 50% Nd and 50% W", "family": "dipole layers between amorphous silica and largely crystalline hafnia", "design": {"dopant": "W", "codopant": "Nd", "share": 50}, "added_cations_1e14_per_cm2": {"Nd": 3.63, "W": 3.63}, "method": "Learned potentials made this structure. NEP89 quenched the two films, and PET-MAD relaxed them, and then, with every mass set to 25 u, melted the middle of the stack at 5000 K, held it at 3200 K for 4.5 ps, cooled it to 1400 K in 9 ps and then to 100 K, and relaxed it. r²SCAN in our DFT code at 500 eV (PAW, Γ point, dipole correction) then relaxed it for up to 12 steps, towards 0.12 eV/Å. Atoms tagged 0 stayed where the potentials put them, and those tagged 2 moved as one body. The undoped stacks' and crystalline oxides' values were calculated beforehand in our DFT code, with the same PAW files. A threshold shift is the vacuum step of a blank, which is the same stack with a layer of HfO₂, less this stack's. The learned potential is poor for open 4f shells, so it melted La in place of Nd, and only the DFT relaxation tells the two apart. There Nd is trivalent, with its 4f electrons held in the core, so their levels are left out of the gap.", "check_against_measurements": "This method missed its check: for six elements, differences between mean shifts were 0.32 V off, where 0.25 was allowed and predicting no change gives 0.44. That supports a large change's direction, and not its size. The other quantities are unchecked. No measured shift was compared for Nd. No measured shift was compared for W.", "limits": "There is no silicon channel, gate metal or fixed charge, and the layer was put at the interface by hand. The potentials have no explicit long-range electrostatics. PET-MAD's energies favour large dipoles more than r²SCAN's do, so it probably exaggerates differences between layers. The slab's free faces can set its gap. The melt's height is fixed by an assumed volume for each oxide, which the added thickness mostly repeats.", "note": "This is one small glass. Its step scatters from glass to glass by 0.6 to 1.2 V, depending on the layer, so only the mean of many is a prediction. A state's shares are as our DFT code divides it among the atoms, and another division would give other shares.", "caution": "Some of these results are doubtful; see the notes after them.", "zero_of_the_shifts": "The blank only adds HfO₂ to HfO₂, which should shift nothing, yet its vacuum step lies 0.26 ± 0.05 V from that of the stack with no layer, for an unknown cause. So the zero of these shifts is unsure by about that much, and those from the blank were mostly more negative than the measured ones.", "threshold_shift_of_all_cells_V": {"mean": -0.322, "standard_error": 0.081, "cells": 128, "mean_from_the_stack_with_no_layer": -0.058}, "r2SCAN": {"vacuum_step_hafnia_less_silica_eV": -0.693, "slab_gap_eV": 2.773, "highest_filled_state_shares": {"Si": 0.0, "O": 0.94, "Hf": 0.06, "Nd": 0.0, "W": 0.0}, "lowest_empty_state_shares": {"Si": 0.0, "O": 0.35, "Hf": 0.04, "Nd": 0.02, "W": 0.58}, "threshold_shift_V": -0.467, "largest_force_left_eV_per_angstrom": 0.107, "dopants": {"Nd": {"effective_coordination_number": 5.86, "oxygen_bond_angstrom": 2.422, "share_of_its_oxygens_on_Si": 0.35, "share_of_its_oxygens_on_Hf": 0.52}, "W": {"effective_coordination_number": 4.31, "oxygen_bond_angstrom": 1.82, "share_of_its_oxygens_on_Si": 0.05, "share_of_its_oxygens_on_Hf": 0.68}}, "Si_O_Si_bridges": 46, "oxygens_on_one_Si": 5, "O_O_bonds": 0}, "structure_from_the_learned_potentials": {"cell_angstrom": [10.5, 10.5, 31.0], "elements": "Si Si O O Si O Si O Si Si O O O O O O Si O O Si O O Si O O O O O Si O O O O Si O O Si Si O O Si O Si Si O O Si Si O O O O O O Si O O O O O O O Si O O Si O Si Si O O Si O O O O O O Hf O Hf O O O Hf O O O O O O O Hf O O Hf O O O Hf O Hf Hf Hf Hf O Hf O Hf Hf O Hf O O O O O Hf O O Hf Hf O O Hf Hf O O O O O O O O O Hf Hf O O O Hf O Hf Hf O O Nd Nd O O O O W O O O W W O O O Nd O Nd O O W O O O", "tags": "01010000111000011101111001001111111001100001110001010110001110011110111022211112211121111122122211112122122121122121211221212111121112221121111211111111111111111111111111", "positions_angstrom": [[4.026, 0.804, 6.409], [8.086, 3.624, 12.283], [7.85, 9.579, 5.563], [8.077, 6.371, 10.06], [6.425, 9.243, 6.321], [7.815, 1.216, 8.777], [9.622, 6.257, 6.238], [5.628, 2.714, 9.056], [4.866, 7.834, 11.246], [2.682, 2.654, 10.922], [1.847, 6.818, 16.992], [0.784, 2.546, 5.718], [5.471, 4.987, 5.769], [0.204, 5.222, 5.538], [9.85, 6.064, 7.857], [5.827, 7.692, 9.95], [6.814, 1.954, 9.835], [1.715, 10.064, 9.924], [6.724, 6.075, 7.83], [6.605, 6.365, 9.403], [10.491, 4.341, 9.975], [3.666, 3.866, 10.511], [0.376, 4.45, 11.588], [9.876, 7.841, 5.891], [8.093, 5.905, 5.729], [3.352, 7.49, 10.821], [2.8, 4.302, 5.657], [1.184, 4.244, 7.731], [8.543, 6.375, 11.614], [6.049, 0.78, 10.622], [1.554, 6.364, 9.254], [2.274, 2.005, 9.508], [7.301, 3.126, 13.605], [4.748, 4.044, 9.333], [5.715, 5.151, 9.994], [3.598, 0.368, 7.942], [8.024, 10.09, 8.686], [1.903, 6.764, 10.784], [7.57, 5.22, 12.316], [4.524, 2.376, 6.253], [1.084, 0.961, 6.021], [5.212, 10.276, 5.937], [9.383, 9.387, 6.133], [8.635, 9.378, 11.665], [9.68, 3.478, 12.396], [3.468, 1.607, 11.864], [1.238, 4.073, 6.119], [2.177, 0.593, 8.731], [4.113, 4.438, 7.91], [5.482, 0.967, 13.283], [6.049, 7.687, 5.922], [4.944, 9.374, 11.868], [2.629, 0.649, 5.54], [8.259, 9.409, 10.104], [6.024, 0.09, 12.058], [6.734, 9.429, 7.923], [9.28, 9.691, 7.738], [1.032, 0.646, 7.609], [7.552, 2.909, 10.921], [1.403, 3.054, 11.844], [1.941, 9.882, 12.674], [10.432, 10.447, 5.44], [4.257, 4.004, 6.352], [7.547, 10.244, 12.484], [9.986, 5.842, 11.909], [1.11, 9.523, 11.349], [10.099, 10.099, 11.806], [0.467, 5.274, 8.751], [4.084, 1.798, 13.38], [0.873, 7.948, 11.195], [3.167, 0.946, 14.401], [6.55, 6.152, 6.236], [5.474, 9.732, 24.748], [7.94, 8.313, 23.406], [2.925, 9.856, 24.862], [4.307, 2.158, 16.991], [1.554, 6.469, 21.159], [0.285, 1.122, 22.951], [2.509, 1.215, 20.587], [10.448, 9.883, 24.905], [9.776, 1.309, 24.552], [2.745, 8.139, 19.534], [0.093, 6.533, 19.31], [6.438, 8.486, 19.719], [9.543, 4.646, 24.419], [0.163, 6.293, 14.774], [9.312, 4.276, 19.934], [9.291, 8.76, 19.995], [7.446, 6.951, 17.294], [0.213, 4.749, 22.679], [3.036, 6.513, 24.789], [7.964, 4.461, 23.235], [5.61, 1.373, 20.825], [0.54, 2.972, 24.698], [8.409, 6.338, 24.88], [6.696, 9.917, 23.179], [5.395, 4.771, 22.812], [8.348, 3.197, 17.222], [5.43, 9.53, 15.603], [5.765, 5.601, 17.218], [5.504, 1.257, 22.943], [2.642, 3.124, 17.373], [4.179, 8.195, 24.3], [1.869, 2.968, 23.173], [4.671, 8.248, 20.453], [2.692, 8.222, 22.886], [1.581, 9.919, 23.255], [1.728, 4.1, 15.745], [4.231, 1.009, 24.553], [7.879, 10.03, 19.428], [2.985, 6.541, 14.378], [9.601, 7.988, 24.457], [0.349, 6.398, 24.761], [5.295, 8.347, 22.476], [2.77, 4.76, 22.945], [6.853, 2.994, 20.885], [5.757, 1.699, 25.56], [5.503, 4.644, 20.816], [0.186, 8.169, 22.785], [8.627, 2.918, 25.261], [6.905, 6.287, 23.362], [0.665, 4.742, 20.497], [8.015, 0.828, 23.831], [1.459, 2.874, 21.144], [4.299, 4.896, 24.454], [2.99, 6.295, 18.65], [7.093, 10.49, 21.259], [1.98, 4.421, 18.925], [4.742, 7.101, 18.105], [3.455, 2.973, 24.623], [3.589, 10.029, 17.412], [3.892, 4.823, 17.28], [6.885, 6.12, 21.311], [5.528, 6.725, 24.736], [2.709, 1.104, 23.031], [1.663, 6.423, 23.191], [8.054, 2.946, 19.228], [4.194, 10.392, 20.56], [5.987, 4.252, 25.24], [4.163, 2.754, 20.685], [5.406, 0.549, 17.102], [8.039, 8.482, 14.928], [0.798, 8.252, 20.244], [6.816, 2.766, 24.321], [5.678, 6.906, 15.479], [5.223, 7.048, 12.574], [0.903, 1.299, 13.972], [3.564, 8.95, 14.17], [1.354, 1.59, 16.421], [8.93, 1.227, 19.347], [2.228, 1.468, 18.677], [4.218, 6.124, 20.407], [1.846, 10.444, 17.185], [1.785, 5.441, 11.699], [0.815, 9.581, 18.327], [1.482, 10.057, 21.138], [6.832, 8.3, 16.097], [1.679, 5.904, 15.451], [6.526, 4.706, 18.901], [6.279, 1.148, 18.871], [8.441, 7.871, 12.192], [5.415, 5.16, 13.73], [1.551, 9.634, 15.594], [8.26, 6.619, 19.495], [4.157, 3.328, 13.76], [9.372, 2.24, 14.951], [7.789, 2.829, 15.528], [6.656, 4.39, 15.721], [6.768, 1.427, 15.814], [7.199, 9.648, 17.433]]}, "structure_after_r2SCAN": {"cell_angstrom": [10.5, 10.5, 31.0], "elements": "Si Si O O Si O Si O Si Si O O O O O O Si O O Si O O Si O O O O O Si O O O O Si O O Si Si O O Si O Si Si O O Si Si O O O O O O Si O O O O O O O Si O O Si O Si Si O O Si O O O O O O Hf O Hf O O O Hf O O O O O O O Hf O O Hf O O O Hf O Hf Hf Hf Hf O Hf O Hf Hf O Hf O O O O O Hf O O Hf Hf O O Hf Hf O O O O O O O O O Hf Hf O O O Hf O Hf Hf O O Nd Nd O O O O W O O O W W O O O Nd O Nd O O W O O O", "tags": "01010000111000011101111001001111111001100001110001010110001110011110111022211112211121111122122211112122122121122121211221212111121112221121111211111111111111111111111111", "positions_angstrom": [[4.026, 0.804, 6.409], [8.127, 3.574, 12.279], [7.85, 9.579, 5.563], [8.118, 6.304, 10.04], [6.425, 9.243, 6.321], [7.815, 1.216, 8.777], [9.622, 6.257, 6.238], [5.628, 2.714, 9.056], [4.874, 7.771, 11.281], [2.712, 2.632, 10.926], [1.555, 6.334, 17.009], [0.784, 2.546, 5.718], [5.471, 4.987, 5.769], [0.204, 5.222, 5.538], [9.85, 6.064, 7.857], [5.895, 7.652, 10.029], [6.808, 1.939, 9.84], [1.716, 10.054, 9.919], [6.724, 6.075, 7.83], [6.634, 6.338, 9.41], [10.524, 4.31, 9.967], [3.662, 3.863, 10.496], [0.416, 4.442, 11.572], [9.876, 7.841, 5.891], [8.093, 5.905, 5.729], [3.389, 7.464, 10.743], [2.8, 4.302, 5.657], [1.184, 4.244, 7.731], [8.577, 6.339, 11.594], [6.047, 0.766, 10.632], [1.505, 6.401, 9.269], [2.262, 2.0, 9.518], [7.309, 3.084, 13.578], [4.751, 4.04, 9.33], [5.73, 5.132, 9.992], [3.598, 0.368, 7.942], [8.024, 10.09, 8.686], [1.926, 6.773, 10.788], [7.611, 5.179, 12.301], [4.524, 2.376, 6.253], [1.084, 0.961, 6.021], [5.212, 10.276, 5.937], [9.383, 9.387, 6.133], [8.608, 9.34, 11.628], [9.726, 3.459, 12.406], [3.514, 1.589, 11.846], [1.238, 4.073, 6.119], [2.177, 0.593, 8.731], [4.113, 4.438, 7.91], [5.502, 0.943, 13.28], [6.049, 7.687, 5.922], [4.933, 9.322, 11.882], [2.629, 0.649, 5.54], [8.195, 9.357, 10.08], [6.006, 0.047, 12.061], [6.734, 9.429, 7.923], [9.28, 9.691, 7.738], [1.032, 0.646, 7.609], [7.587, 2.884, 10.91], [1.447, 3.052, 11.87], [1.836, 10.039, 12.699], [10.432, 10.447, 5.44], [4.257, 4.004, 6.352], [7.519, 10.167, 12.479], [10.024, 5.825, 11.885], [1.086, 9.575, 11.359], [10.044, 10.092, 11.693], [0.467, 5.274, 8.751], [4.105, 1.77, 13.381], [0.971, 7.971, 11.314], [3.18, 0.939, 14.405], [6.55, 6.152, 6.236], [5.277, 9.306, 24.704], [7.743, 7.886, 23.362], [2.728, 9.429, 24.817], [4.175, 1.89, 17.031], [1.395, 6.02, 21.098], [0.086, 0.708, 22.91], [2.314, 0.81, 20.546], [10.25, 9.457, 24.86], [9.579, 0.882, 24.508], [2.513, 7.729, 19.51], [-0.137, 6.12, 19.322], [6.301, 8.085, 19.684], [9.346, 4.22, 24.375], [-0.039, 5.834, 14.758], [9.07, 3.905, 19.898], [9.096, 8.342, 19.91], [7.204, 6.644, 17.308], [0.009, 4.341, 22.632], [2.839, 6.087, 24.745], [7.767, 4.034, 23.191], [5.413, 0.961, 20.792], [0.343, 2.546, 24.654], [8.212, 5.912, 24.835], [6.499, 9.491, 23.134], [5.2, 4.37, 22.766], [8.26, 2.89, 17.209], [5.201, 9.227, 15.56], [5.527, 5.269, 17.216], [5.307, 0.83, 22.899], [2.458, 2.774, 17.316], [3.982, 7.769, 24.256], [1.672, 2.542, 23.128], [4.492, 7.843, 20.335], [2.495, 7.796, 22.842], [1.384, 9.492, 23.211], [1.684, 3.704, 15.507], [4.034, 0.582, 24.508], [7.707, 9.645, 19.402], [2.7, 6.488, 14.393], [9.404, 7.561, 24.412], [0.152, 5.972, 24.716], [5.096, 7.93, 22.41], [2.572, 4.334, 22.901], [6.651, 2.59, 20.85], [5.56, 1.273, 25.516], [5.341, 4.249, 20.777], [-0.019, 7.724, 22.721], [8.43, 2.492, 25.216], [6.708, 5.861, 23.318], [0.43, 4.323, 20.466], [7.818, 0.402, 23.786], [1.256, 2.46, 21.105], [4.102, 4.47, 24.41], [2.746, 5.88, 18.675], [6.919, 10.096, 21.223], [1.74, 4.009, 18.875], [4.523, 6.761, 18.166], [3.258, 2.546, 24.579], [3.546, 9.764, 17.608], [3.662, 4.508, 17.26], [6.732, 5.699, 21.262], [5.331, 6.298, 24.692], [2.512, 0.678, 22.987], [1.466, 5.996, 23.147], [7.854, 2.54, 19.196], [4.008, 9.978, 20.518], [5.79, 3.825, 25.196], [3.958, 2.325, 20.688], [5.27, 0.281, 17.046], [7.798, 8.092, 14.92], [0.589, 7.835, 20.245], [6.619, 2.339, 24.277], [5.435, 6.569, 15.497], [5.086, 6.969, 12.633], [0.958, 1.576, 13.985], [3.396, 8.81, 14.039], [1.252, 1.203, 16.357], [8.758, 0.848, 19.337], [2.049, 1.148, 18.641], [4.026, 5.698, 20.379], [1.803, 10.087, 17.207], [1.816, 5.432, 11.677], [0.705, 9.226, 18.279], [1.285, 9.644, 21.107], [6.586, 7.977, 16.098], [1.522, 5.572, 15.39], [6.33, 4.344, 18.852], [6.124, 0.81, 18.834], [8.463, 7.831, 12.164], [5.585, 5.034, 13.698], [1.762, 9.176, 15.663], [8.055, 6.221, 19.441], [4.21, 3.318, 13.7], [9.288, 2.035, 14.898], [7.702, 2.589, 15.516], [6.538, 4.12, 15.74], [6.676, 1.179, 15.755], [6.993, 9.33, 17.387]]}, "notes_on_the_results": {"known_limit": "Where our DFT code holds a lanthanide's 4f shell in the core, it uses pslibrary's PAW files with an added f projector. That projector was set by agreement with VASP, so a repeat in VASP isn't wholly independent. "}, "run_times": ["melt and quench of 2 cells with the learned potential PET-MAD, 64 runs (170 atoms): 2,180 to 5,684 s each on 4 vCPUs (AMD EPYC, Intel Xeon).", "r²SCAN relaxation in our DFT code, 128 runs (170 atoms): 143 to 1,262 s each on 16 vCPUs (AMD EPYC, Intel Xeon).", "HSE06 single point in our DFT code, 4 runs (170 atoms): 430 to 771 s each on 16 vCPUs (AMD EPYC, Intel Xeon)."]}